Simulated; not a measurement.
{"formula": "K4CeBi3S8", "space_group": "R-3m", "property": "refractive index and optical absorption", "method": {"name": "r²SCAN+rVV10 by independent particles, moved to HSE06's gap, without excitons, local fields, phonons or spin–orbit coupling", "program": "dft", "known_error": "We have no test on magnets, and in our tests on 54 other crystals with direct gaps over 1.2 eV, it missed the refractive index measured below the gap by 3% on average."}, "notes": ["Spin–orbit coupling, which is left out, splits a partly filled f shell, and may change the gap and this spectrum markedly.", "The onsets share the error of HSE06's gap. We have no test on such magnets, and in our tests on 44 magnetic insulators of 3d metals HSE06 missed the measured gap by 0.7 eV on average.", "Coordinates of k are in the reciprocal axes of the conventional cell.", "The remaining notes are on the crystal's structure and ground state.", "r²SCAN leaves the 4f electron of trivalent Ce at the Fermi level, which can make an insulator a metal. A partly filled 4f shell has several states in r²SCAN, and a calculation can end in one that is up to 0.1 eV per atom above the lowest.", "Beside the open 4f shell of trivalent Ce, Eu or Yb, the gap in r²SCAN+rVV10 usually opens at the 4f levels, and was 4 to 8 times too narrow in our tests on five oxides.", "r²SCAN+rVV10 can choose the wrong magnetic order, or give one to a crystal that really has none."], "caution": "The crystal's structure or ground state is in some doubt; see the notes after the results.", "values": {"refractive_index_at_long_wavelengths": 2.33, "electronic_permittivity": 5.42, "refractive_index_at_589_nm": 2.43, "refractive_index_at_589_nm_by_polarisation": {"across c": 2.5, "along c": 2.29}, "birefringence_at_long_wavelengths": 0.17, "birefringence_at_589_nm": 0.21, "abbe_number": null, "onset_of_direct_absorption_at_1_per_μm_eV": 2.59, "onset_above_band_gap_eV": 0.18, "onset_of_direct_absorption_at_10_per_μm_eV": 4.73, "direct_absorption_at_589_nm_per_μm": 0, "efficiency_of_an_ideal_solar_cell_0.5_μm_thick_by_direct_absorption_percent": 7.1}, "structure": {"cell": {"a": 8.274, "c": 21.923}, "sites": [["K", "3a", 0, 0, 0], ["K", "9e", 0.5, 0, 0], ["Ce", "3b", 0, 0, 0.5], ["Bi", "9d", 0.5, 0, 0.5], ["S", "6c", 0, 0, 0.2381], ["S", "18h", 0.1673, 0.8327, 0.571]], "relaxed_in": "r²SCAN+rVV10", "starting_structure": "a calculated one from the Alexandria database"}, "ground_state": {"method": "r²SCAN+rVV10", "program": "dft", "energy_above_hull_meV_per_atom": 1, "magnetic_order": "ferromagnetic", "kind_of_order_is_decided_in_this_method": false}, "notes_on_the_results": {"notes": ["Every transition is moved up by 1.97 eV, which makes the least direct gap 2.44 eV, as in HSE06. The band gap in HSE06 is 2.41 eV, and without phonons nothing is absorbed between the two. The calculated cell is nearly 4 copies of a smaller one, whose bands it folds together, so the least direct gap here may be an indirect gap of that smaller cell.", "The transition across r²SCAN+rVV10's least direct gap, at the zone-boundary point k = (0, 0, 1.5) in this cell's folded zone, is forbidden or nearly so: its Kane energy 2|p|²/m is under 0.01 eV. The first transition at that point whose mean Kane energy is 1 eV or more lies 2.50 eV higher.", "Some polarisation reaches 1 per μm at 2.54 eV, and each has done so by 4.36 eV. But they don't all reach it at once until 4.59 eV. By axis, it is first reached at 2.54 eV across c and 4.36 eV along c.", "Up to 9 eV, the mean ε₂, smoothed by 0.1 eV, has peaks of 0.23 at 2.8 eV, 15 at 6.3 eV and 13 at 7.0 eV.", "The mean index rises by 0.1008 from 656 to 486 nm, for an Abbe number of 14.2, which doesn't count, since the crystal absorbs at or near those wavelengths.", "The mean indices, the absorption, its onsets and the efficiency are from n and k averaged over the three principal polarisations, whose permittivities are the eigenvalues of the complex tensor. The electronic permittivity is the mean of those eigenvalues in the static limit, and so needn't be the mean index squared.", "Sunlight (AM1.5G) offers 7.3 mA/cm² above the band gap of 2.41 eV, of which a film 500 nm thick on a mirror, with no reflection at its front, absorbs 3.7. With only the radiative loss of a perfect absorber with that gap, a film's efficiency would be 7.1%. That is as uncertain as the absorption near the edge.", "The shift exceeds the gap that it corrects, so the strength of the absorption near the edge is uncertain. Where that absorption is strong, the index is uncertain too, even at long wavelengths. A first run for the transitions at the least direct gap, which isn't listed, settled in another electronic state. It was repeated from the ground state's saved density, and its time includes finding that density again. That density is from an SCF without the optical output, with a smearing of 0.05 eV, starting moments of up to 0.99 μB (the ground state's reach 0.99) and the setting mixing: {negative_modes: turned}. The listed iterations are the optical run's alone. In a magnet one shift for all transitions is crude, and those within an ion's own shell, which colour many such crystals, are missing. With Bi, spin–orbit coupling could lower the edge by anything from almost nothing to about 1.2 eV, and no value from this spectrum is corrected for that. If p, d or f levels of Bi form a band edge, spin–orbit coupling mixes them, which can brighten a weak or forbidden transition, though not one that parity forbids, and can shrink the spread between polarisations. r²SCAN+rVV10 misplaces the f levels of Ce, so the transitions from or to them are unreliable.", "The remaining notes are on the crystal's structure and ground state.", "The magnetic order is undecided, since the lowest states are too close to rank with confidence.", "The magnetic order is in doubt, since the runs that ranked the orders may have filled the orbitals differently.", "Two rougher runs on one structure, from the same starting spins, ended 20 meV per atom apart, probably in different states of the electrons, so the differences between the crystal's magnetic orders are in doubt."]}, "run_times": {"this_property": ["HSE06 single point with band energies (16 atoms, 16 k-points, bands at 3 k-points, spin-polarised): 2.2 min on 16 vCPUs (Intel Xeon).", "r²SCAN+rVV10 single point with independent-particle optics, 2 runs (16 atoms, 108 k-points, spin-polarised): 1.9 min (1 k-point for the optics, 33 empty bands) and 11 min (90 empty bands, k·p interpolation between the k-points) on 16 vCPUs (Intel Xeon).", "Together these used 3.9 vCPU-hours."]}}